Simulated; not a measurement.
{"formula": "Ga3AlN4", "space_group": "P-43m", "property": "Seebeck coefficient against doping and temperature", "of": {"carriers": "holes"}, "method": {"name": "Boltzmann equation at a constant relaxation time, on r²SCAN's bands with spin–orbit coupling", "program": "The DFT code and BoltzTraP2 26.3.1"}, "notes": ["BoltzTraP2 interpolated the bands from 171 k-points that symmetry leaves distinct, and misses further points near the edges by about 1 meV.", "Each mass is that of one parabolic band with as many holes and the same conductivity or Seebeck coefficient.", "While one sign of carrier conducts, the coefficient depends on how the relaxation time changes with energy, and not on its length. The second set of values has scattering in proportion to the density of states, which in doped crystals missed measurements by more, nearly always falling short, and sometimes had the wrong sign.", "Doping only moves the Fermi level in the static crystal's bands, which is crude at 10²¹ per cm³. Phonon drag and polarons are left out, and whether the crystal can be so doped or so heated isn't calculated.", "The remaining notes are on the crystal's structure and ground state.", "The gap in r²SCAN is typically 20 to 30% too narrow, by our tests."], "caution": "Some of these results are doubtful; see the notes after them.", "structure": {"cell": {"a": 4.466}, "sites": [["Ga", "3c", 0, 0.5, 0.5], ["Al", "1a", 0, 0, 0], ["N", "4e", 0.2447, 0.2447, 0.2447]], "relaxed_in": "r²SCAN", "starting_structure": "a calculated one from the Open Quantum Materials Database"}, "values": {"net_doping_per_cm3": [1e+18, 1e+19, 1e+20, 1e+21], "seebeck_coefficient_microvolt_per_K": {"300 K": [676, 478, 282, 105], "600 K": [757, 558, 361, 172], "900 K": [805, 606, 409, 216]}, "seebeck_coefficient_with_scattering_by_density_of_states_microvolt_per_K": {"300 K": [633, 436, 244, 83], "600 K": [720, 522, 325, 141], "900 K": [767, 569, 371, 180]}, "conductivity_over_relaxation_time_1e18_per_ohm_m_s": {"300 K": [0.025, 0.25, 2.5, 25], "600 K": [0.025, 0.25, 2.5, 25], "900 K": [0.025, 0.25, 2.5, 24]}, "fermi_level_below_the_valence_band_top_eV": {"300 K": [-0.14, -0.08, -0.01, 0.09], "600 K": [-0.33, -0.21, -0.09, 0.06], "900 K": [-0.54, -0.36, -0.18, 0.03]}, "conductivity_mass_in_electron_masses": {"300 K": [1.1, 1.1, 1.1, 1.1], "600 K": [1.1, 1.1, 1.1, 1.1], "900 K": [1.1, 1.1, 1.1, 1.2]}, "seebeck_mass_in_electron_masses": {"300 K": [4.1, 4.1, 4.1, 3.8], "600 K": [3.8, 3.8, 3.8, 3.7], "900 K": [3.7, 3.7, 3.7, 3.7]}, "highest_power_factor_over_relaxation_time_1e10_W_per_m_K2_s": {"300 K": 29, "600 K": 73, "900 K": 110}, "doping_at_that_power_factor_per_cm3": {"300 K": 6e+20, "600 K": 1e+21, "900 K": 1e+21}, "seebeck_coefficient_at_that_power_factor_microvolt_per_K": {"300 K": 142, "600 K": 172, "900 K": 216}, "gap_of_these_bands_eV": 2.81}, "ground_state": {"method": "r²SCAN", "program": "dft", "energy_above_hull_meV_per_atom": 12, "magnetic_order": "none"}, "notes_on_the_results": {"notes": ["The bands have a gap of 2.81 eV, against a gap of 2.82 eV without spin–orbit coupling.", "Within 0.3 eV of their top, the valence bands have maxima at Γ (one valley, shared by 2 bands) and at Γ (one valley, 0.02 eV lower).", "The highest power factor is sought among the dopings of 10¹⁷ to 10²¹ per cm³ that give the coefficient the carriers' own sign, and leave the Fermi level within 0.5 eV of the gap. At 600 and 900 K it is still rising at one of those limits.", "The remaining notes are on the crystal's structure and ground state.", "Another structure of this formula, one from the Materials Project in space group Pm, lies 8 meV per atom below the crystal."], "on_the_method": {"known_error": "In our only tests with gaps over 1 eV in r²SCAN, on three oxides and TiCoSb, whose gaps reach 2.2 eV, it fell short of all 14 measured coefficients, typically by a third."}}, "run_times": {"this_property": ["r²SCAN+SOC single point with band energies (8 atoms, 5×5×5 k-mesh, bands at 28 k-points): 12 s on 4 vCPUs (AMD EPYC).", "r²SCAN+SOC single point with band energies, 2 runs (8 atoms, 5×5×5 k-mesh): 10 s (bands at 71 k-points) and 11 s (bands at 96 k-points) on 16 vCPUs (AMD EPYC).", "BoltzTraP2, band interpolation and Boltzmann transport (8 atoms, 22 bands, 171 irreducible k-points): 8 s on 4 vCPUs (AMD EPYC).", "BoltzTraP2, band interpolation and search for valleys (8 atoms, 22 bands, 171 irreducible k-points): 3 s on 4 vCPUs (AMD EPYC).", "Together these used 7.1 vCPU-minutes."]}}